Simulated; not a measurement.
{"formula": "V3O7", "space_group": "P2_1", "property": "orbital make-up of the electronic states", "method": {"name": "r²SCAN+U (U = 1 eV on V), with Löwdin's projections of the states", "program": "our DFT code", "known_error": "In our tests on eleven compounds of Cr to Ni, VASP's U, which acts on other orbitals than our DFT code's, gave the d states 1 to 9 points more of the valence edge, in one made the lowest empty state another band's, and moved the d states' centre up by up to 0.4 eV and the anion's p down by up to 0.6 in the five where those were compared, while another choice of orbitals often changes a share by 10 to 60% of itself."}, "notes": ["Our DFT code projects the states on free atoms' orbitals, made orthogonal by Löwdin's method, and our own script averages over energy, so counts and shares are approximate.", "A shell's centre is the mean energy of the middle 80% of its filled states, over all its element's atoms, and its marks are the means around their 10% and 90% points. Its count includes its share of the bonds, so a formally empty shell has one too.", "What a shell has below the lowest energy that is counted, as in the 2s bands of N, O and F, is left out, so its count can be short.", "Energies are from the valence-band top, and states are counted down to −12 eV. A shell may have gaps between its marks, so its centre is a mean and needn't be a level. Weight in a distant band can pull a mark far out, and the centre too.", "The U lowers the filled states of the shell that it acts on and raises the empty ones, so these figures depend on its size.", "The shares of the highest filled and the lowest empty state are means over any states that are degenerate with them. Those within 0.3 eV can differ, since a flatter band nearby can outweigh that state.", "The rest of the states lies in shells that aren't named, such as most elements' outer s, or in no orbital, as between the atoms. Most metals' empty p shells aren't projected on, so their neighbours' counts and shares take in part of that weight.", "The remaining notes are on the crystal's structure and ground state.", "r²SCAN+U can choose the wrong magnetic order, or give one to a crystal that really has none.", "A U can give moments to a compound with one d electron that really has none, as it does the metal SrVO₃, and VO₂, whose ions really pair.", "With a U, an order of the d orbitals can distort a crystal far more than it really does."], "caution": "The crystal's structure or ground state is in some doubt; see the notes after the results.", "structure": {"cell": {"a": 7.169, "b": 4.572, "c": 7.181, "beta": 118.55}, "sites": [["V", "2a", 0.0972, 0, 0.2326], ["V", "2a", 0.2281, 0.4839, 0.6229], ["V", "2a", 0.3676, 0.5142, 0.0828], ["O", "2a", 0.0349, 0.2057, 0.4062], ["O", "2a", 0.1191, 0.6891, 0.0314], ["O", "2a", 0.1665, 0.3004, 0.8236], ["O", "2a", 0.242, 0.7211, 0.4431], ["O", "2a", 0.2875, 0.2068, 0.2307], ["O", "2a", 0.4164, 0.7048, 0.887], ["O", "2a", 0.4603, 0.2123, 0.7105]], "relaxed_in": "r²SCAN+U (U = 1 eV on V)", "starting_structure": "a calculated one from the Open Quantum Materials Database"}, "values": {"filled_shells": {"V 3d": {"electrons_per_atom": 2.8, "centre_eV": -4.4, "lower_mark_eV": -6.3, "upper_mark_eV": -1.3}, "O 2p": {"electrons_per_atom": 4.8, "centre_eV": -3.85, "lower_mark_eV": -6.1, "upper_mark_eV": -1.9}}, "shares_within_0.3_eV_of_the_valence_band_top_percent": {"V 3d": 74, "O 2p": 25, "the rest": 1}, "shares_within_0.3_eV_of_the_conduction_band_bottom_percent": {"V 3d": 82, "O 2p": 17, "the rest": 1}, "shares_of_the_highest_filled_state_percent": {"V 3d": 71, "O 2p": 28, "the rest": 1}, "shares_of_the_lowest_empty_state_percent": {"V 3d": 87, "O 2p": 12, "the rest": 1}, "other_spins_edge_below_the_valence_band_top_eV": 1.36, "other_spins_edge_above_the_conduction_band_bottom_eV": 0.31, "top_and_bottom_have_opposite_spins": false}, "ground_state": {"method": "r²SCAN+U", "program": "our DFT code", "energy_above_hull_meV_per_atom": 58, "magnetic_order": "ferromagnetic"}, "notes_on_the_results": {"notes": ["The remaining notes are on the crystal's structure and ground state.", "The crystal's relaxation began in space group P6_3 with 20 atoms in the primitive cell, and didn't keep that symmetry.", "Another structure of this formula, one from the Materials Project in space group C2/c, lies 57 meV per atom below the crystal.", "The electrons with a U may settle in several states, and this is the lowest that a search found in this cell."]}, "run_times": {"this_property": ["Our DFT code, r²SCAN+U single point with density of states (20 atoms, 175 k-points, 972-point k-mesh for the density of states, spin-polarised): 4.3 min on 16 vCPUs (Intel Xeon)."]}}